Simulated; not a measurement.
{"formula": "La2Ni3CuSn4", "space_group": "P-4m2", "property": "relaxed structure and formation energy", "method": {"name": "r²SCAN", "program": "dft", "known_error": "On alloys and other crystals with few anions or none in our tests, it missed measured formation enthalpies by 0.05 eV per atom and volumes by 1.5% on average. Its competing phases and elements may have used any of our builds. Put on one zero, their energies agreed within 0.13 meV per atom in nine of ten, but about one magnetic run in fifty ended in another state."}, "notes": ["A learned potential took the relaxation's first steps, and DFT finished it. No distortion of lower symmetry was looked for, except any that an order of spins or orbitals brings, so the crystal may be unstable against one.", "The values with spin–orbit coupling rest on a further run, with no atom moved. All the others leave it out.", "The hull is built from a list of measured and predicted phases of these elements, in the same method. Most of those were relaxed by a learned potential and then loosely by DFT, which in a few left the potential's cell as it was.", "In our tests the cohesive energies of 22 transition metals missed by 0.4 eV per atom on average, and a compound carries its elements' errors in proportion.", "The states at the Fermi level are averaged over about 0.1 eV.", "A label such as Ni1 counts that element's sites, in the structure's order.", "The formation energy is relative to double hcp La, ferromagnetic fcc Ni, fcc Cu and grey Sn.", "Our list of phases has no other structure of this formula, so none was compared.", "r²SCAN puts grey tin, the reference for Sn, about 0.1 eV per atom too far below white tin, the metal (against the real difference in Mehl et al., arXiv:2010.07168). So a metal's formation energy can be about 0.1 eV too high for each Sn atom, as our fit to measured intermetallics also finds, with a wide scatter. That changes its energy above the hull only where elemental Sn is a competing phase."], "structure": {"cell": {"a": 4.475, "c": 10.255}, "sites": [["La", "2g", 0, 0.5, 0.2416], ["Ni", "1a", 0, 0, 0], ["Ni", "2g", 0, 0.5, 0.6243], ["Cu", "1b", 0.5, 0.5, 0], ["Sn", "1c", 0.5, 0.5, 0.5], ["Sn", "1d", 0, 0, 0.5], ["Sn", "2g", 0, 0.5, 0.8716]], "relaxed_in": "r²SCAN", "before_relaxation": {"source": "a calculated one from the Alexandria database", "space_group": "P-4m2", "cell": {"a": 4.508, "c": 10.3}, "sites": [["La", "2g", 0, 0.5, 0.2412], ["Ni", "1a", 0, 0, 0], ["Ni", "2g", 0, 0.5, 0.6246], ["Cu", "1b", 0.5, 0.5, 0], ["Sn", "1c", 0.5, 0.5, 0.5], ["Sn", "1d", 0, 0, 0.5], ["Sn", "2g", 0, 0.5, 0.8706]]}}, "values": {"formation_energy_eV_per_atom": -0.566, "energy_above_hull_meV_per_atom": 4, "cohesive_energy_eV_per_atom": 4.44, "band_gap_eV": 0.0, "states_at_fermi_level_per_eV_per_atom": 0.5, "unenhanced_sommerfeld_coefficient_mJ_per_K2_per_mol_of_atoms": 1.18, "density_g_per_cm3": 8.02, "volume_Å3_per_atom": 20.54, "magnetic_order": "none", "formation_energy_with_spin_orbit_eV_per_atom": -0.566, "band_gap_with_spin_orbit_eV": 0.0, "states_at_fermi_level_with_spin_orbit_per_eV_per_atom": 0.5, "dimensions_of_bonding": 3, "is_polar": false, "nearest_neighbours_Å": {"Ni–Sn": 2.54, "Cu–Sn": 2.6, "La–Ni": 3.34}, "neighbours": {"La": "6 Ni (2 at 3.34 and 4 at 3.45 Å), 2 Cu at 3.34 Å and 8 Sn (4 at 3.37 and 4 at 3.47 Å) [1 more Sn at 3.79 Å]", "Ni1": "4 Sn at 2.60 Å, 4 Cu at 3.16 Å and 4 La at 3.34 Å", "Ni2": "5 Sn (1 at 2.54 and 4 at 2.58 Å) and 4 La at 3.45 Å", "Cu": "4 Sn at 2.60 Å, 4 Ni at 3.16 Å and 4 La at 3.34 Å", "Sn1 and Sn2": "4 Ni at 2.58 Å, 4 Sn at 3.16 Å and 4 La at 3.47 Å [distorted cuboctahedron]", "Sn3": "3 Ni (1 at 2.54 and 2 at 2.60 Å), 2 Cu at 2.60 Å and 4 La at 3.37 Å [1 more La at 3.79 Å]"}, "lowest_mixture_of_other_formulas": [{"formula": "LaNiCuSn2", "space_group": "P4/nmm", "share_of_atoms": 0.5, "formation_energy_eV_per_atom": -0.563, "structure_is_from": "OQMD"}, {"formula": "LaNi2Sn2", "space_group": "P2_1/m", "share_of_atoms": 0.5, "formation_energy_eV_per_atom": -0.578, "structure_is_from": "OQMD"}], "energy_above_that_mixture_meV_per_atom": 4}, "notes_on_the_results": {"notes": ["No lower state came from starting with parallel or opposed spins."]}, "run_times": {"relaxation_and_ground_state": ["The learned potential PET-OMat, first guess at the structure, which DFT may not use (10 atoms): 8 s on 4 vCPUs (AMD EPYC).", "r²SCAN single point, 9 runs (10 atoms): from 16 s (196 k-points, light settings) to 41 s (192 k-points, spin-polarised, light settings) on 4 vCPUs (AMD EPYC), summing to 4.3 min.", "r²SCAN single point, 3 runs (20 atoms, spin-polarised, light settings): from 23 s (98 k-points) to 37 s (96 k-points) on 16 vCPUs (AMD EPYC), summing to 83 s.", "r²SCAN relaxation, 2 runs (10 atoms, 4 steps): 9 s (196 k-points) and 17 s (432 k-points) on 16 vCPUs (AMD EPYC).", "r²SCAN single point with band energies (10 atoms, 256 k-points, bands at 121 k-points): 15 s on 16 vCPUs (AMD EPYC).", "r²SCAN single point with density of states (10 atoms, 147 k-points, 1,176-point k-mesh for the density of states): 14 s on 16 vCPUs (AMD EPYC).", "r²SCAN+SOC single point with density of states (10 atoms, 147 k-points, 1,176-point k-mesh for the density of states): 47 s on 16 vCPUs (AMD EPYC).", "Together these used 67 vCPU-minutes."]}}